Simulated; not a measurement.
{"formula": "Gd3RhAl3Ge2", "space_group": "P-62m", "property": "orbital make-up of the electronic states", "method": {"name": "r²SCAN, with Löwdin's projections of the states", "program": "our DFT code", "known_error": "In our tests on 61 crystals, our DFT code and VASP agreed within 0.05 eV on a centre and 1 point on a share nine times in ten, but another choice of orbitals often changes a share by 10 to 60% of itself, and typically moves a centre by 0.1 eV, or by 0.3 for an early metal's d and 0.7 for a metal's p."}, "notes": ["Our DFT code projects the states on free atoms' orbitals, made orthogonal by Löwdin's method, and our own script averages over energy, so counts and shares are approximate.", "A shell's centre is the mean energy of the middle 80% of its filled states, over all its element's atoms, and its marks are the means around their 10% and 90% points. Its count includes its share of the bonds, so a formally empty shell has one too.", "r²SCAN puts Gd's filled 4f states about 3 eV too high, and its empty ones too low.", "Energies are from the Fermi level, and states are counted down to −12 eV, or −17 for Gd 5d, Al 3p, Ge 4s and Ge 4p. A shell may have gaps between its marks, so its centre is a mean and needn't be a level. Weight in a distant band can pull a mark far out, and the centre too.", "Densities of states are of both spins, and are converged to about 5%, except beside narrow peaks and in dips. Those at the Fermi level are averaged over about 0.1 eV, so beside a steep edge they take in its tail.", "The rest of the states lies in shells that aren't named, such as most elements' outer s, or in no orbital, as between the atoms. Most metals' empty p shells aren't projected on, so their neighbours' counts and shares take in part of that weight.", "The d shell of Gd is wide enough to take in part of the neighbours' states, so its weight in the filled states and at the Fermi level can be too high.", "These states are calculated without spin–orbit coupling, which would split Gd 4f.", "The remaining notes are on the crystal's structure and ground state.", "r²SCAN can choose the wrong magnetic order in a metal."], "caution": "The crystal's structure or ground state is in some doubt; see the notes after the results.", "structure": {"cell": {"a": 7.005, "c": 4.257}, "sites": [["Gd", "3f", 0.4126, 0, 0], ["Rh", "1a", 0, 0, 0], ["Al", "3g", 0.7727, 0, 0.5], ["Ge", "2d", "1/3", "2/3", 0.5]], "relaxed_in": "r²SCAN", "starting_structure": "a calculated one from the Open Quantum Materials Database"}, "values": {"filled_shells": {"Gd 5d": {"electrons_per_atom": 2.2, "centre_eV": -2.76, "lower_mark_eV": -7.3, "upper_mark_eV": -0.6}, "Gd 4f": {"electrons_per_atom": 7.0, "centre_eV": -5.39, "lower_mark_eV": -5.5, "upper_mark_eV": -5.3}, "Rh 4d": {"electrons_per_atom": 8.3, "centre_eV": -3.0, "lower_mark_eV": -4.4, "upper_mark_eV": -1.8}, "Al 3p": {"electrons_per_atom": 2.1, "centre_eV": -3.39, "lower_mark_eV": -7.9, "upper_mark_eV": -0.9}, "Ge 4s": {"electrons_per_atom": 1.3, "centre_eV": -9.07, "lower_mark_eV": -10.1, "upper_mark_eV": -5.3}, "Ge 4p": {"electrons_per_atom": 3.0, "centre_eV": -2.9, "lower_mark_eV": -5.6, "upper_mark_eV": -1.4}}, "states_at_the_fermi_level_per_eV_per_atom": 0.29, "mean_states_per_eV_per_atom_in_ranges_from_the_fermi_level": {"−1.5 to 0 eV": 0.37, "−0.3 to 0 eV": 0.2, "0 to 0.3 eV": 0.36, "0 to 1.5 eV": 0.7}, "shares_at_the_fermi_level_percent": {"Gd 5d": 56, "Al 3p": 18, "Rh 4d": 11, "Ge 4p": 6, "Gd 4f": 2, "Ge 4s": 1, "the rest": 7}, "states_at_the_fermi_level_per_eV_per_atom_of_its_element": {"Gd 5d": 0.49, "Gd 4f": 0.017, "Rh 4d": 0.28, "Al 3p": 0.15, "Ge 4s": 0.012, "Ge 4p": 0.079}}, "ground_state": {"method": "r²SCAN", "program": "our DFT code", "energy_above_hull_meV_per_atom": 0, "magnetic_order": "ferromagnetic", "kind_of_order_is_decided_in_this_method": false}, "notes_on_the_results": {"notes": ["Within 1.5 eV of the Fermi level the density of states, per eV and atom and averaged over about 0.1 eV, is highest (2.64) at the upper end of that range. Within 1.5 eV of the Fermi level it is lowest (0.17) at −0.25 eV.", "The remaining notes are on the crystal's structure and ground state.", "The magnetic order is undecided, since the lowest states are too close to rank with confidence."]}, "run_times": {"this_property": ["Our DFT code, r²SCAN single point with density of states (9 atoms, 288 k-points, 1,936-point k-mesh for the density of states, spin-polarised): 26 s on 16 vCPUs (AMD EPYC)."]}}